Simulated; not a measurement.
{"material": "YGa on InAlAs₂(001)", "family": "metallic compounds on III–V and II–VI semiconductors", "design": {"semiconductor": "InAlAs2", "face": "(001)", "contact": "YGa"}, "name": "YGa on InAlAs₂(001)", "semiconductor": "InAlAs2", "semiconductor_face": "(001)", "contact": "YGa", "contact_structure": "relaxed from COD 2310244", "contact_space_group": "Cmcm", "spin": "none, so any magnetic order is left out", "terminating_element": null, "segregated_element": null, "method": "Periodic cells of alternating semiconductor and contact, each with two interfaces and its own orientation of the contact, which takes the strain. The learned potential PET-MAD chose each cell's endings and arrangement. Our DFT code then relaxed all but the semiconductor's middle in r²SCAN (PAW, 480 eV). A barrier joins r²SCAN's Fermi level to the bulk's HSE06 band edges through the electrostatic potential in that middle, with spin–orbit coupling in the valence edge. It and the interface energy are means of the cell's two interfaces. The interface energy is against the bulk semiconductor and the strained contact, whose strain energy is the learned potential's, at the chemical potentials given, which are in the middle of any range that is left free, and against the pure element for any added atoms. That with no reservoir has each cell at the potentials that favour it least, of those that the two crystals allow with the difference between the two mixed elements held as given. A relaxation has settled once its forces are under 0.12 eV/Å and the next step promises under 0.03 eV, or once they are under 0.35 eV/Å and two steps have gained under 0.03 eV.", "check_against_measurements": {"summary": "This method failed its comparison with measurements on such contacts. Against 47 published barriers of cleanly laid contacts on III–V crystals, nearly all pure metals and two on an antimony-covered face, it was 0.30 eV off (root mean square), and 0.19 eV too low on average. The difference between two contacts on one crystal was 0.22 eV off, which is worse than the 0.17 eV of predicting none, though the difference between two semiconductors under one metal did beat that. These compounds, the ordered alloys and interface energies are unchecked. So these values are this method's, and aren't known to be a real contact's.", "properties": {}}, "notes": ["arsenic's chemical potential is against its layers as r²SCAN relaxed them, which lie much further apart than in grey arsenic", "every interface is clean and at 0 K; the search lets the outer 3 to 4 Å of each crystal mix, which for a reactive metal can take up most or all of the contact, as that may be only 11 Å thick", "the search is short and can miss the lowest arrangement, and the barriers have no image lowering or band bending", "the k-mesh is shifted to leave out the zone's centre, so states at a band's very edge aren't sampled; a negative barrier means that the Fermi level lies in the band, and its size is rough", "VASP supplied the band edges' small steps from the k-mesh to the true extrema, and the spin–orbit shift", "the two mixed elements' chemical potentials differ as the energies of formation of InAs and AlAs do, or as nearly as the contact allows", "InAlAs₂ is an ordered crystal, which stands for the alloy with equal parts"], "caution": "Some of these results are doubtful; see the notes after them.", "electron_barrier_eV": 0.34, "hole_barrier_eV": 1.02, "hse06_band_gap_eV": 1.36, "interface_energy_J_per_m2": -1.1, "interface_energy_with_no_reservoir_J_per_m2": -0.09, "values_are": "means over the cells", "cells_without_a_result": 0, "barrier_standard_error_eV": 0.21, "barrier_standard_error_is": "from the difference between a cell's two interfaces", "chemical_potentials_against_the_elements_eV": {"In": -0.37, "Al": -0.85, "As": -0.37, "Y": -0.78, "Ga": -0.78}, "cells": [{"contact_face": "(010)", "contact_strains_percent": [2.2, -4.3], "area_angstrom2": 69.1, "formula": "Al15As38Ga16In16Y24", "electron_barrier_eV": 0.45, "hole_barrier_eV": 0.91, "interface_energy_J_per_m2": -1.14, "rough_electron_barriers_at_the_semiconductors_upper_and_lower_faces_from_the_field_in_its_middle_eV": [0.83, 0.07], "k_mesh": [4, 4, 1], "largest_force_eV_per_angstrom": 0.108, "relaxation_settled": true, "thickest_mixed_layer_angstrom": 2.8, "contact_atoms": 40, "contact_atoms_over_3.6_angstrom_from_the_semiconductors": 23, "structure_from_the_learned_potential": {"lattice_angstrom": [[8.311, 0.0, 0.0], [0.0, 8.311, 0.0], [4.09, 1.919, 39.732]], "species": ["Ga", "Ga", "Ga", "Ga", "Y", "Y", "Y", "Y", "Y", "Y", "Y", "Y", "As", "As", "As", "As", "In", "Y", "In", "In", "In", "As", "As", "As", "As", "As", "Al", "Al", "Al", "Al", "As", "As", "As", "As", "In", "In", "In", "In", "As", "As", "As", "As", "Al", "Al", "Al", "Al", "As", "As", "As", "As", "In", "In", "In", "In", "As", "As", "As", "As", "Al", "Al", "Al", "Al", "As", "As", "As", "As", "In", "In", "In", "In", "As", "As", "As", "As", "Al", "Al", "Al", "Y", "As", "As", "As", "As", "Y", "Y", "As", "Y", "Y", "Y", "Y", "Ga", "Ga", "Ga", "Ga", "Ga", "Ga", "Ga", "Ga", "Y", "Y", "Y", "Y", "Y", "Y", "Y", "Y", "Ga", "Ga", "Ga", "Ga"], "cartesian_positions_angstrom": [[6.294, 2.049, -16.925], [2.136, 6.23, -16.92], [2.139, 2.048, -16.915], [6.295, 6.231, -16.914], [0.068, 4.14, -16.305], [4.203, 4.142, -16.277], [4.214, 8.297, -16.251], [0.071, 8.298, -16.223], [6.29, 2.148, -13.749], [6.292, 6.116, -13.677], [2.11, 6.161, -13.647], [2.128, 2.129, -13.565], [0.061, 4.119, -13.483], [4.187, 4.134, -13.416], [4.158, 8.298, -13.403], [0.038, 8.305, -13.35], [5.86, 0.052, -11.367], [0.556, 8.267, -10.558], [2.211, 5.486, -10.517], [6.202, 2.821, -10.417], [6.232, 5.728, -10.152], [2.088, 2.559, -10.122], [0.039, 2.152, -8.667], [4.116, 2.115, -8.696], [0.103, 6.22, -8.63], [4.084, 6.138, -8.652], [0.018, -0.022, -7.21], [0.042, 4.205, -7.196], [4.114, 8.26, -7.364], [4.142, 4.153, -7.239], [6.194, 0.02, -5.976], [6.242, 4.144, -5.925], [2.1, 0.007, -5.917], [2.095, 4.147, -5.879], [6.233, 6.233, -4.298], [6.233, 2.078, -4.298], [2.078, 6.233, -4.298], [2.078, 2.078, -4.298], [0.0, 6.233, -2.695], [0.0, 2.078, -2.695], [4.156, 6.233, -2.695], [4.156, 2.078, -2.695], [0.0, 0.0, -1.348], [0.0, 4.156, -1.348], [4.156, 8.311, -1.348], [4.156, 4.156, -1.348], [6.233, 0.0, 0.0], [6.233, 4.156, 0.0], [2.078, 0.0, 0.0], [2.078, 4.156, 0.0], [6.233, 6.233, 1.603], [6.233, 2.078, 1.603], [2.078, 6.233, 1.603], [2.078, 2.078, 1.603], [0.0, 6.233, 3.206], [0.0, 2.078, 3.206], [4.156, 6.233, 3.206], [4.156, 2.078, 3.206], [0.0, 0.0, 4.554], [0.0, 4.156, 4.554], [4.156, 8.311, 4.554], [4.156, 4.156, 4.554], [6.246, -0.053, 5.908], [6.241, 4.174, 5.901], [2.064, -0.052, 5.909], [2.069, 4.177, 5.902], [1.962, 2.066, 7.441], [6.344, 2.064, 7.442], [6.416, 6.204, 7.582], [1.889, 6.207, 7.585], [4.154, 1.915, 8.91], [4.154, 6.09, 9.022], [-0.001, 2.23, 9.152], [8.306, 6.621, 9.345], [4.156, 3.945, 10.234], [4.157, 8.199, 10.282], [-0.002, 4.418, 10.326], [-0.001, 1.501, 11.851], [2.134, 3.943, 11.84], [6.173, 3.939, 11.841], [2.289, 8.153, 11.956], [6.02, 8.152, 11.957], [4.154, 6.063, 12.511], [4.152, 1.932, 12.568], [-0.002, 6.089, 13.834], [6.399, 4.085, 14.804], [1.913, 4.083, 14.808], [6.36, 8.034, 14.839], [1.95, 8.033, 14.841], [4.155, 6.045, 15.59], [4.154, 1.922, 15.566], [-0.002, 1.892, 15.604], [-0.003, 6.052, 16.209], [6.138, 6.053, 17.38], [6.203, 1.907, 17.175], [2.17, 6.053, 17.381], [2.104, 1.908, 17.175], [4.154, 3.942, 18.004], [4.152, 8.178, 17.993], [-0.004, 3.866, 18.073], [-0.001, 8.251, 18.079], [6.221, 6.06, 20.446], [6.213, 1.903, 20.433], [2.083, 6.059, 20.444], [2.09, 1.904, 20.434], [4.153, 3.961, 21.171], [4.148, 8.154, 21.167], [-0.007, 3.969, 21.171], [-0.002, 8.146, 21.172]]}, "structure_relaxed_in_r2scan": {"lattice_angstrom": [[8.311, 0.0, 0.0], [0.0, 8.311, 0.0], [4.09, 1.922, 39.711]], "species": ["Ga", "Ga", "Ga", "Ga", "Y", "Y", "Y", "Y", "Y", "Y", "Y", "Y", "As", "As", "As", "As", "In", "Y", "In", "In", "In", "As", "As", "As", "As", "As", "Al", "Al", "Al", "Al", "As", "As", "As", "As", "In", "In", "In", "In", "As", "As", "As", "As", "Al", "Al", "Al", "Al", "As", "As", "As", "As", "In", "In", "In", "In", "As", "As", "As", "As", "Al", "Al", "Al", "Al", "As", "As", "As", "As", "In", "In", "In", "In", "As", "As", "As", "As", "Al", "Al", "Al", "Y", "As", "As", "As", "As", "Y", "Y", "As", "Y", "Y", "Y", "Y", "Ga", "Ga", "Ga", "Ga", "Ga", "Ga", "Ga", "Ga", "Y", "Y", "Y", "Y", "Y", "Y", "Y", "Y", "Ga", "Ga", "Ga", "Ga"], "cartesian_positions_angstrom": [[6.29, 2.039, -16.902], [2.146, 6.23, -16.897], [2.15, 2.037, -16.892], [6.294, 6.226, -16.879], [0.076, 4.131, -16.28], [4.205, 4.135, -16.262], [4.215, 8.288, -16.247], [0.072, 8.287, -16.254], [6.303, 2.1, -13.741], [6.309, 6.137, -13.666], [2.118, 6.158, -13.632], [2.137, 2.109, -13.565], [0.057, 4.109, -13.424], [4.21, 4.125, -13.372], [4.187, 8.284, -13.408], [0.089, 8.292, -13.412], [5.564, 0.122, -11.178], [0.366, 8.272, -10.625], [2.22, 5.481, -10.51], [6.276, 2.909, -10.547], [6.264, 5.783, -10.188], [2.084, 2.52, -10.111], [0.054, 2.143, -8.661], [4.127, 2.083, -8.742], [0.128, 6.256, -8.608], [4.103, 6.135, -8.652], [0.025, -0.01, -7.191], [0.039, 4.208, -7.217], [4.106, 8.254, -7.368], [4.151, 4.132, -7.26], [6.191, 0.021, -5.961], [6.244, 4.141, -5.921], [2.106, 0.006, -5.895], [2.098, 4.147, -5.881], [6.233, 6.233, -4.298], [6.233, 2.078, -4.298], [2.078, 6.233, -4.298], [2.078, 2.078, -4.298], [0.0, 6.233, -2.695], [0.0, 2.078, -2.695], [4.156, 6.233, -2.695], [4.156, 2.078, -2.695], [0.0, 0.0, -1.348], [0.0, 4.156, -1.348], [4.156, 8.311, -1.348], [4.156, 4.156, -1.348], [6.233, 0.0, 0.0], [6.233, 4.156, 0.0], [2.078, 0.0, 0.0], [2.078, 4.156, 0.0], [6.233, 6.233, 1.603], [6.233, 2.078, 1.603], [2.078, 6.233, 1.603], [2.078, 2.078, 1.603], [0.0, 6.233, 3.206], [0.0, 2.078, 3.206], [4.156, 6.233, 3.206], [4.156, 2.078, 3.206], [0.0, 0.0, 4.554], [0.0, 4.156, 4.554], [4.156, 8.311, 4.554], [4.156, 4.156, 4.554], [6.246, -0.052, 5.906], [6.238, 4.177, 5.899], [2.066, -0.052, 5.906], [2.073, 4.178, 5.899], [1.97, 2.065, 7.45], [6.341, 2.065, 7.451], [6.412, 6.203, 7.596], [1.898, 6.204, 7.596], [4.155, 1.922, 8.908], [4.155, 6.104, 9.038], [-0.0, 2.225, 9.138], [8.31, 6.639, 9.328], [4.156, 3.946, 10.223], [4.156, 8.226, 10.293], [0.0, 4.423, 10.305], [0.0, 1.532, 11.881], [2.128, 3.95, 11.824], [6.184, 3.949, 11.824], [2.282, 8.162, 11.945], [6.03, 8.162, 11.946], [4.156, 6.078, 12.498], [4.156, 1.941, 12.579], [0.001, 6.1, 13.816], [6.398, 4.08, 14.833], [1.914, 4.08, 14.833], [6.36, 8.032, 14.864], [1.953, 8.032, 14.864], [4.157, 6.046, 15.625], [4.155, 1.933, 15.536], [0.001, 1.885, 15.54], [-0.0, 6.031, 16.212], [6.132, 6.055, 17.403], [6.198, 1.912, 17.136], [2.18, 6.055, 17.402], [2.114, 1.913, 17.139], [4.157, 3.933, 18.01], [4.156, 8.183, 17.997], [-0.001, 3.828, 18.068], [0.0, 8.291, 18.065], [6.207, 6.059, 20.467], [6.232, 1.897, 20.422], [2.104, 6.062, 20.464], [2.076, 1.894, 20.426], [4.155, 3.954, 21.162], [4.154, 8.157, 21.158], [-0.001, 3.978, 21.154], [-0.0, 8.138, 21.153]]}}, {"contact_face": "(010)", "contact_strains_percent": [2.2, -4.3], "area_angstrom2": 86.3, "formula": "Al19As45Ga21In20Y32", "electron_barrier_eV": 0.23, "hole_barrier_eV": 1.13, "interface_energy_J_per_m2": -1.05, "rough_electron_barriers_at_the_semiconductors_upper_and_lower_faces_from_the_field_in_its_middle_eV": [0.03, 0.42], "k_mesh": [4, 4, 1], "largest_force_eV_per_angstrom": 0.023, "relaxation_settled": true, "thickest_mixed_layer_angstrom": 4.3, "contact_atoms": 53, "contact_atoms_over_3.6_angstrom_from_the_semiconductors": 30, "structure_from_the_learned_potential": {"lattice_angstrom": [[4.156, 8.311, 0.0], [-8.311, 4.156, 0.0], [4.984, 2.872, 39.797]], "species": ["Ga", "Ga", "Ga", "Ga", "Ga", "Y", "Y", "Y", "Y", "Y", "Y", "Y", "Y", "Y", "Y", "As", "As", "As", "As", "As", "In", "In", "In", "In", "In", "Y", "As", "As", "As", "As", "As", "Al", "Al", "Al", "Al", "Al", "Ga", "As", "As", "As", "As", "As", "In", "In", "In", "In", "In", "As", "As", "As", "As", "As", "Al", "Al", "Al", "Al", "Al", "As", "As", "As", "As", "As", "In", "In", "In", "In", "In", "As", "As", "As", "As", "As", "Al", "Al", "Al", "Al", "Al", "As", "As", "As", "As", "As", "In", "In", "In", "In", "In", "As", "As", "As", "As", "As", "Y", "Al", "Al", "Al", "Al", "As", "As", "As", "As", "Y", "As", "Y", "Y", "Y", "Y", "Y", "Y", "Y", "Y", "Y", "Ga", "Ga", "Ga", "Ga", "Ga", "Ga", "Ga", "Ga", "Ga", "Ga", "Y", "Y", "Y", "Y", "Y", "Y", "Y", "Y", "Y", "Y", "Ga", "Ga", "Ga", "Ga", "Ga"], "cartesian_positions_angstrom": [[0.083, 5.906, -16.528], [-3.262, 3.422, -16.523], [-0.755, 0.087, -16.519], [-5.736, 6.742, -16.524], [-2.436, 9.25, -16.52], [0.479, 8.822, -15.908], [-0.343, 2.996, -15.895], [-2.818, 6.325, -15.884], [2.981, 5.51, -15.83], [-6.175, 3.828, -15.791], [0.079, 5.908, -13.282], [-3.242, 3.349, -13.324], [-2.421, 9.253, -13.263], [-0.837, 0.138, -13.233], [-5.685, 6.732, -13.4], [0.412, 8.811, -13.107], [-0.289, 3.011, -13.092], [-2.8, 6.329, -13.046], [2.976, 5.521, -12.93], [-6.169, 3.867, -12.831], [-2.419, 4.836, -10.697], [-2.112, 1.684, -10.437], [2.336, 6.934, -10.443], [-1.955, 9.182, -10.171], [-6.773, 7.273, -10.636], [-6.068, 4.146, -9.909], [0.203, 5.3, -9.667], [-4.035, 10.416, -8.717], [-3.914, 6.179, -8.652], [0.058, 1.772, -8.704], [-4.149, 2.195, -8.658], [-4.011, 4.198, -7.16], [-4.179, 8.34, -7.333], [-0.022, -0.129, -7.179], [0.094, 3.915, -7.462], [-0.155, 8.53, -7.185], [-1.426, 6.961, -8.694], [-6.186, 4.15, -5.913], [-6.244, 8.312, -5.987], [2.002, 8.291, -5.932], [-1.91, 4.143, -5.94], [-2.195, 8.335, -5.845], [-2.078, 10.389, -4.298], [-6.233, 6.233, -4.298], [2.078, 6.233, -4.298], [-2.078, 2.078, -4.298], [-2.078, 6.233, -4.298], [-4.156, 2.078, -2.695], [-4.156, 6.233, -2.695], [-4.156, 10.389, -2.695], [0.0, 2.078, -2.695], [0.0, 6.233, -2.695], [-4.156, 4.156, -1.348], [-4.156, 8.311, -1.348], [0.0, 0.0, -1.348], [0.0, 4.156, -1.348], [0.0, 8.311, -1.348], [-6.233, 4.156, 0.0], [-6.233, 8.311, 0.0], [2.078, 8.311, 0.0], [-2.078, 4.156, 0.0], [-2.078, 8.311, 0.0], [-2.078, 10.389, 1.603], [-6.233, 6.233, 1.603], [2.078, 6.233, 1.603], [-2.078, 2.078, 1.603], [-2.078, 6.233, 1.603], [-4.156, 2.078, 3.206], [-4.156, 6.233, 3.206], [-4.156, 10.389, 3.206], [0.0, 2.078, 3.206], [0.0, 6.233, 3.206], [-4.156, 4.156, 4.554], [-4.156, 8.311, 4.554], [0.0, 0.0, 4.554], [0.0, 4.156, 4.554], [0.0, 8.311, 4.554], [-6.25, 4.09, 5.914], [-6.227, 8.322, 5.953], [2.078, 8.155, 5.912], [-2.072, 4.212, 5.915], [-2.08, 8.439, 5.921], [-2.152, 6.386, 7.439], [-2.209, 1.986, 7.288], [-6.156, 6.175, 7.445], [2.097, 6.167, 7.693], [-2.116, 10.432, 7.663], [-0.078, 2.106, 8.956], [-4.105, 2.155, 9.129], [-4.152, 6.046, 9.164], [-0.137, 6.322, 9.355], [-4.147, 10.366, 9.451], [-2.132, 4.071, 9.82], [3.519, 8.474, 10.447], [0.714, 8.549, 10.482], [-4.816, 8.039, 10.384], [0.934, 4.149, 10.076], [-7.454, 4.652, 12.513], [-0.697, 9.532, 12.536], [-1.639, 3.794, 12.576], [-4.05, 7.17, 12.627], [-4.558, 4.205, 12.852], [1.777, 6.266, 12.722], [-3.641, 10.056, 12.826], [-1.095, 6.683, 12.875], [1.349, 3.406, 12.986], [2.145, 9.173, 13.119], [-7.418, 4.614, 15.444], [-0.763, 9.602, 15.449], [-1.598, 3.804, 15.456], [-4.086, 7.136, 15.471], [1.74, 6.275, 15.526], [-4.512, 4.214, 16.059], [1.313, 3.364, 16.131], [-1.179, 6.703, 16.106], [-3.651, 10.028, 16.114], [2.152, 9.203, 16.158], [-5.325, 8.773, 17.775], [0.473, 7.958, 17.777], [-2.006, 11.281, 17.74], [-0.342, 2.132, 17.777], [-2.844, 5.455, 17.734], [3.403, 7.537, 18.502], [-3.261, 2.562, 18.488], [-5.747, 5.861, 18.494], [0.057, 5.04, 18.5], [-2.422, 8.366, 18.493], [-5.333, 8.778, 20.896], [0.481, 7.951, 20.902], [-2.001, 11.27, 20.898], [-0.347, 2.138, 20.906], [-2.84, 5.458, 20.902], [3.397, 7.537, 21.625], [-3.255, 2.555, 21.634], [-5.737, 5.861, 21.632], [0.058, 5.06, 21.634], [-2.412, 8.352, 21.641]]}, "structure_relaxed_in_r2scan": {"lattice_angstrom": [[4.156, 8.311, 0.0], [-8.311, 4.156, 0.0], [4.966, 2.843, 39.773]], "species": ["Ga", "Ga", "Ga", "Ga", "Ga", "Y", "Y", "Y", "Y", "Y", "Y", "Y", "Y", "Y", "Y", "As", "As", "As", "As", "As", "In", "In", "In", "In", "In", "Y", "As", "As", "As", "As", "As", "Al", "Al", "Al", "Al", "Al", "Ga", "As", "As", "As", "As", "As", "In", "In", "In", "In", "In", "As", "As", "As", "As", "As", "Al", "Al", "Al", "Al", "Al", "As", "As", "As", "As", "As", "In", "In", "In", "In", "In", "As", "As", "As", "As", "As", "Al", "Al", "Al", "Al", "Al", "As", "As", "As", "As", "As", "In", "In", "In", "In", "In", "As", "As", "As", "As", "As", "Y", "Al", "Al", "Al", "Al", "As", "As", "As", "As", "Y", "As", "Y", "Y", "Y", "Y", "Y", "Y", "Y", "Y", "Y", "Ga", "Ga", "Ga", "Ga", "Ga", "Ga", "Ga", "Ga", "Ga", "Ga", "Y", "Y", "Y", "Y", "Y", "Y", "Y", "Y", "Y", "Y", "Ga", "Ga", "Ga", "Ga", "Ga"], "cartesian_positions_angstrom": [[0.083, 5.926, -16.542], [-3.26, 3.444, -16.516], [-0.755, 0.105, -16.517], [-5.725, 6.768, -16.525], [-2.429, 9.271, -16.509], [0.495, 8.841, -15.908], [-0.34, 3.013, -15.914], [-2.801, 6.336, -15.871], [2.974, 5.539, -15.84], [-6.171, 3.855, -15.815], [0.078, 5.923, -13.193], [-3.238, 3.338, -13.247], [-2.423, 9.259, -13.282], [-0.858, 0.176, -13.134], [-5.67, 6.758, -13.402], [0.402, 8.796, -13.115], [-0.293, 3.05, -13.138], [-2.805, 6.346, -13.022], [2.982, 5.509, -12.944], [-6.178, 3.91, -12.879], [-2.455, 4.826, -10.632], [-2.134, 1.663, -10.397], [2.343, 6.903, -10.419], [-1.952, 9.275, -10.242], [-6.876, 7.273, -10.688], [-6.034, 4.175, -9.943], [0.193, 5.299, -9.638], [-4.039, 10.378, -8.672], [-3.969, 6.15, -8.638], [0.084, 1.745, -8.682], [-4.163, 2.152, -8.607], [-4.014, 4.17, -7.157], [-4.174, 8.312, -7.315], [-0.005, -0.159, -7.172], [0.104, 3.902, -7.471], [-0.15, 8.452, -7.168], [-1.452, 7.056, -8.809], [-6.179, 4.145, -5.887], [-6.244, 8.304, -5.968], [2.015, 8.288, -5.908], [-1.902, 4.143, -5.932], [-2.196, 8.339, -5.822], [-2.078, 10.389, -4.298], [-6.233, 6.233, -4.298], [2.078, 6.233, -4.298], [-2.078, 2.078, -4.298], [-2.078, 6.233, -4.298], [-4.156, 2.078, -2.695], [-4.156, 6.233, -2.695], [-4.156, 10.389, -2.695], [0.0, 2.078, -2.695], [0.0, 6.233, -2.695], [-4.156, 4.156, -1.348], [-4.156, 8.311, -1.348], [0.0, 0.0, -1.348], [0.0, 4.156, -1.348], [0.0, 8.311, -1.348], [-6.233, 4.156, 0.0], [-6.233, 8.311, 0.0], [2.078, 8.311, 0.0], [-2.078, 4.156, 0.0], [-2.078, 8.311, 0.0], [-2.078, 10.389, 1.603], [-6.233, 6.233, 1.603], [2.078, 6.233, 1.603], [-2.078, 2.078, 1.603], [-2.078, 6.233, 1.603], [-4.156, 2.078, 3.206], [-4.156, 6.233, 3.206], [-4.156, 10.389, 3.206], [0.0, 2.078, 3.206], [0.0, 6.233, 3.206], [-4.156, 4.156, 4.554], [-4.156, 8.311, 4.554], [0.0, 0.0, 4.554], [0.0, 4.156, 4.554], [0.0, 8.311, 4.554], [-6.244, 4.09, 5.896], [-6.222, 8.315, 5.942], [2.082, 8.177, 5.886], [-2.069, 4.206, 5.893], [-2.08, 8.449, 5.914], [-2.148, 6.377, 7.429], [-2.121, 1.996, 7.315], [-6.139, 6.166, 7.454], [2.128, 6.177, 7.658], [-2.077, 10.45, 7.687], [-0.004, 2.166, 8.96], [-4.051, 2.163, 9.129], [-4.128, 6.025, 9.142], [-0.085, 6.383, 9.233], [-4.141, 10.396, 9.417], [-2.058, 4.055, 9.889], [3.558, 8.535, 10.424], [0.709, 8.517, 10.477], [-4.801, 8.034, 10.36], [0.929, 4.338, 10.275], [-7.479, 4.618, 12.512], [-0.744, 9.535, 12.513], [-1.696, 3.765, 12.666], [-4.048, 7.167, 12.61], [-4.551, 4.172, 12.827], [1.758, 6.234, 12.682], [-3.657, 10.05, 12.839], [-1.089, 6.659, 12.876], [1.312, 3.371, 12.982], [2.11, 9.162, 13.105], [-7.423, 4.61, 15.444], [-0.769, 9.595, 15.438], [-1.614, 3.804, 15.479], [-4.111, 7.113, 15.462], [1.704, 6.274, 15.509], [-4.535, 4.208, 16.057], [1.286, 3.356, 16.127], [-1.2, 6.702, 16.096], [-3.67, 10.018, 16.08], [2.143, 9.192, 16.143], [-5.34, 8.763, 17.755], [0.458, 7.957, 17.774], [-2.031, 11.266, 17.737], [-0.357, 2.12, 17.774], [-2.861, 5.46, 17.752], [3.375, 7.519, 18.484], [-3.278, 2.555, 18.476], [-5.761, 5.854, 18.492], [0.05, 5.039, 18.488], [-2.436, 8.362, 18.482], [-5.348, 8.773, 20.867], [0.472, 7.95, 20.878], [-2.021, 11.253, 20.864], [-0.362, 2.142, 20.883], [-2.853, 5.449, 20.876], [3.373, 7.534, 21.6], [-3.272, 2.55, 21.618], [-5.754, 5.852, 21.606], [0.048, 5.059, 21.62], [-2.429, 8.342, 21.616]]}}], "notes_on_the_results": {"notes": ["in cells 1 and 2 the two interfaces together are rich in the semiconductor's anions, as the search could choose among a face's endings and add atoms; a real contact with fewer to draw on could have another barrier", "at electron barriers under 0.08 eV the Fermi level is inside r²SCAN's own conduction band, whose electrons may hold the barrier up", "in all of its cells the two crystals have mixed, so the interface isn't abrupt: the barrier there is that of the mixed layer found, and not of the contact's own crystal and face, and the interface energy includes the heat of that reaction, as far as this thin cell and short search let it go", "the search could add or remove atoms at the chemical potentials given, as if from a reservoir, and the interface energy includes what that gained; had the two crystals been their only source, with pure elements left over or the alloy's proportions shifted, the same cells would give −0.09 J/m², or less if those elements reacted in turn", "along (001) this ordered alloy is a stack of pure planes, and the search tried only three of each face's four endings, so which parent compound's layer meets the contact, and a surplus of up to a plane, may come from that limit or from only a slight preference"]}, "run_times": ["structure search with the learned potential PET-MAD, 7 runs (102 to 143 atoms): 513 to 1,227 s each on 16 vCPUs (AMD EPYC).", "r²SCAN relaxation in our DFT code, 2 runs (109 to 137 atoms): 179 to 704 s each on 16 vCPUs (Intel Xeon).", "r²SCAN single point in our DFT code (109 atoms): 498 s on 16 vCPUs (AMD EPYC).", "r²SCAN single point in our DFT code (137 atoms): 154 s on 60 vCPUs (Intel Xeon)."]}